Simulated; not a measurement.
{"formula": "Sr2YAg5S6", "space_group": "C2/m", "property": "point defect", "of": {"defect": "Sr on Y's site"}, "method": {"name": "r²SCAN supercell at one k-point, searched from several starting structures in PBEsol, corrected for its size, and set against HSE06's band edges", "program": "VASP 6.6.1, with our DFT code for the band edges and the permittivity, and pydefect 0.10.1 for the correction"}, "notes": ["Charges from +1 to −1 were calculated, in a supercell of 70 atoms whose images lie 11.2 Å apart. There, at one mean-value k-point, away from Γ, VASP relaxed eight defect structures with PBEsol, and then, with r²SCAN, the best at each charge that the defect held. A relaxation stops, often at its first step in the second functional, once it is predicted to gain under 4 meV more in the first or 8 meV in the second, and that gain is counted. One that runs out of steps may have up to 50 meV left. The size correction (after Kumagai and Oba) uses a static permittivity of 13.9 to 15.1 by axis.", "Only the nearest neighbours are listed, so longer bonds may be left out.", "The remaining notes are on the crystal's structure and ground state.", "r²SCAN puts Cu's and Ag's filled d levels too high, so such a compound's gap is typically 0.6 to 1.1 eV too narrow, and can close."], "values": {"host_band_gap_eV": 2.29, "stable_charges": [0, -1], "transition_levels": [{"charges": "0/-1", "above_valence_band_eV": 0.06, "below_conduction_band_eV": 2.23, "kind": "shallow acceptor"}], "formation_energy_with_fermi_level_at_valence_band_top_eV": {"0": 0.88, "-1": 0.94}, "formation_energy_with_fermi_level_in_mid_gap_eV": -0.21, "growth_for_these_energies": {"favours_the_defect": "most", "chemical_potentials_from_elements_at_0_K_eV": {"Sr": -4.89, "Y": -6.16}, "in_equilibrium_with": ["solid Ag₂S from the Materials Project", "solid SrS from the Materials Project", "solid AgS₂ (structure by analogy)"]}, "opposite_growth": {"chemical_potentials_from_elements_at_0_K_eV": {"Sr": -4.59, "Y": -5.57}, "in_equilibrium_with": ["elemental Ag", "solid Ag₂S from the Materials Project", "solid SrY₂S₄ from the Materials Project"], "adds_to_formation_energy_eV": 0.28}}, "structure": {"cell": {"a": 13.724, "b": 4.048, "c": 11.226, "beta": 96.6}, "sites": [["Ag", "2a", 0, 0, 0], ["Ag", "4i", 0.0122, 0, 0.2509], ["Ag", "4i", 0.3479, 0, 0.0415], ["Sr", "4i", 0.2568, 0, 0.6953], ["Y", "2d", 0, 0.5, 0.5], ["S", "4i", 0.1289, 0, 0.4504], ["S", "4i", 0.1579, 0, 0.1135], ["S", "4i", 0.3998, 0, 0.271]], "relaxed_in": "r²SCAN", "starting_structure": "a calculated one, made by putting other elements into a structure from the Materials Project or the Crystallography Open Database and relaxing it with the learned potential PET-OMat"}, "ground_state": {"method": "r²SCAN", "program": "our DFT code", "energy_above_hull_meV_per_atom": 0, "magnetic_order": "none"}, "notes_on_the_results": {"notes": ["Aligned by the mean electrostatic potential, HSE06's valence-band top lies 0.48 eV below r²SCAN's, and its conduction-band bottom 0.14 eV above r²SCAN's, whose gap is 1.67 eV with the supercell's settings. Unless it is said below, a deep level stays put while those edges move, so its depth changes by that edge's shift.", "The level (0/−1) is shallow: no deeper state of its hole was found by a search that began in PBEsol, and a hydrogen-like model with a calculated band mass of 0.91 free-electron masses binds it by roughly 0.059 eV.", "At a charge of −1, it has 6 S at 2.92 Å and 4 Ag at 3.44 Å, where Y had 6 S at 2.78 Å and 4 Ag at 3.47 Å.", "With the Fermi level less than 1.35 eV below the conduction-band bottom its energy is below zero, so it would form until it had pushed the Fermi level back."], "on_the_method": {"known_error": "This sort of defect wasn't checked systematically, but donors' levels deeper than 0.1 eV were 0.4 eV from measured ones on average, and anion vacancies' 0.6 eV; formation energies were 0.5 eV off for Schottky and Frenkel pairs, nearly all in halides, and a like calculation of neutral oxygen vacancies was 0.8 eV off."}}, "run_times": {"this_property": ["Our DFT code, r²SCAN single point (14 atoms, 36 k-points): 16 s on 4 vCPUs (Intel Xeon Platinum 8488C).", "Our DFT code, HSE06 single point with band energies (14 atoms, 36 k-points, bands at 2 k-points): 69 s on 16 vCPUs (AMD EPYC).", "Our DFT code, r²SCAN single point with band energies (14 atoms, 96 k-points, bands at 4 k-points): 42 s on 4 vCPUs (Intel Xeon).", "Our DFT code, r²SCAN DFPT Γ-point phonons, permittivity and Born charges with their ground state (14 atoms, 60 k-points, further k-points of its own for the field's response): 82 s on 16 vCPUs (AMD EPYC).", "pydefect, finite-size charge corrections, 9 runs: 2 to 3 s each on 4 vCPUs (AMD EPYC), summing to 22 s.", "Its runs, timed or not, include those on the perfect crystal, and any on an element, but not those behind its hull of competing phases."]}}